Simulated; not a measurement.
{"formula": "Ta2VF12", "space_group": "P-1", "property": "electronic permittivity and Born charges", "method": {"name": "HSE06 perturbation theory, with the ions held, on the structure from r²SCAN+U+rVV10 (U = 1 eV on V), in its magnetic order", "program": "dft", "known_error": "In our tests of HSE06 on 15 magnetic insulators, beside four in which it gave no value or didn't finish, the electronic permittivity was typically 6% from the measured one, and no crystal's mean error was much over 10%, except in two compounds of Eu, whose values were 20 and 51% too high, but no tested crystal was made of layers or chains."}, "notes": ["The indices and the reflectance, at normal incidence, hold well below the gap and above the vibrations, and the polarisability is by Clausius and Mossotti's relation. A single permittivity is a mean over directions, and the single index and the reflectance follow from the mean electronic permittivity. The principal indices are listed lowest first, and the birefringence is their spread.", "Tensors have x along a and y in the plane of a and b, and a Born tensor is that of the atom at its site's listed position, with a row for each direction of the field. An element's sites are numbered in the structure's order.", "The structure's stability wasn't tested in HSE06.", "The values leave out spin–orbit coupling.", "The remaining notes are on the crystal's structure and ground state.", "In our tests on five chlorides and bromides, the gap in r²SCAN with a U was up to 1.5 eV too narrow. We have tested no fluoride, whose gap may be several eV too narrow.", "With spin–orbit coupling a gap in r²SCAN+U+rVV10 is usually too narrow, so it needn't be nearer the real one than the gap without.", "r²SCAN+U+rVV10 can choose the wrong magnetic order, or give one to a crystal that really has none."], "caution": "The crystal's structure or ground state is in some doubt; see the notes after the results.", "values": {"electronic_permittivity": 2.33, "refractive_index": 1.53, "principal_refractive_indices": [1.519, 1.529, 1.532], "birefringence": 0.014, "reflectance_below_the_gap": 0.043, "electronic_polarisability_Å3_per_formula_unit": 14.7, "electronic_permittivity_tensor": [[2.32, 0.01, -0.02], [0.01, 2.34, 0], [-0.02, 0, 2.33]], "born_charges_e": [{"site": "Ta", "mean": 5.29, "tensor": [[5.34, 0.04, 0.25], [-0.1, 5.19, 0.09], [-0.2, 0.08, 5.36]]}, {"site": "V", "mean": 2.2, "tensor": [[2.16, -0.11, -0.08], [-0.03, 2.38, -0.02], [0.17, -0.07, 2.07]]}, {"site": "F1", "mean": -1.01, "tensor": [[-0.85, 0.17, -0.51], [0.19, -0.65, 0.3], [-0.56, 0.32, -1.53]]}, {"site": "F2", "mean": -1.15, "tensor": [[-0.71, 0.21, 0.18], [0.28, -1.64, -0.85], [0.21, -0.71, -1.09]]}, {"site": "F3", "mean": -1.15, "tensor": [[-1.58, -0.66, 0.53], [-0.64, -0.96, 0.39], [0.5, 0.34, -0.91]]}, {"site": "F4", "mean": -1.13, "tensor": [[-1.14, 0.43, -0.67], [0.41, -0.88, 0.49], [-0.52, 0.43, -1.38]]}, {"site": "F5", "mean": -0.96, "tensor": [[-1.36, -0.55, 0.03], [-0.56, -0.96, 0], [0.15, 0.1, -0.55]]}, {"site": "F6", "mean": -1.0, "tensor": [[-0.78, 0.41, 0.25], [0.44, -1.28, -0.41], [0.33, -0.53, -0.93]]}]}, "structure": {"cell": {"a": 4.986, "b": 5.422, "c": 8.702, "alpha": 74.42, "beta": 90.01, "gamma": 63.45}, "sites": [["Ta", "2i", 0.2603, 0.517, 0.7269], ["V", "1a", 0, 0, 0], ["F", "2i", 0.0293, 0.2628, 0.4528], ["F", "2i", 0.0066, 0.7367, 0.8653], ["F", "2i", 0.0675, 0.2681, 0.8019], ["F", "2i", 0.4597, 0.7391, 0.0691], ["F", "2i", 0.4499, 0.7475, 0.7087], ["F", "2i", 0.5358, 0.2652, 0.6283]], "relaxed_in": "r²SCAN+U+rVV10 (U = 1 eV on V)", "starting_structure": "a guess, made by putting other elements into another crystal's structure, and relaxing or resizing it with learned potentials"}, "ground_state": {"method": "r²SCAN+U+rVV10", "program": "dft", "energy_above_hull_meV_per_atom": 0, "magnetic_order": "ferromagnetic", "kind_of_order_is_decided_in_this_method": false}, "notes_on_the_results": {"notes": ["Light that passes straight through the layers has indices of 1.522 and 1.532, which differ by 0.009.", "The remaining notes are on the crystal's structure and ground state.", "The crystal's relaxation moved far from the starting structure.", "The magnetic order is undecided, since the lowest states are too close to rank with confidence.", "The gap depends on the order: in r²SCAN+U+rVV10 and on the same k-points, another state, with opposed spins and no net moment, has a gap that is 0.06 eV wider."]}, "run_times": {"this_property": ["HSE06 single point (15 atoms, 24 k-points, spin-polarised): 16 s on 16 vCPUs (AMD EPYC).", "HSE06 DFPT permittivity and Born charges with their ground state (15 atoms, 24 k-points, further k-points of its own for the field's response, spin-polarised): 5.5 min on 16 vCPUs (AMD EPYC).", "Together these used 91 vCPU-minutes."]}}